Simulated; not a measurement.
{"formula": "Rb2Na2HgAs2", "space_group": "R-3m", "property": "refractive index and optical absorption", "method": {"name": "r²SCAN+rVV10 by independent particles, moved to HSE06's gap, without excitons, local fields, phonons or spin–orbit coupling", "program": "dft", "known_error": "In our tests on 54 crystals with direct gaps over 1.2 eV, it missed the refractive index measured below the gap by 3% on average, while Abbe numbers were about a quarter too high, and absorption near the edge was often only half the measured."}, "notes": ["If p, d or f levels of Hg form a band edge, spin–orbit coupling mixes them, which can brighten a weak or forbidden transition, though not one that parity forbids, and can shrink the spread between polarisations.", "The onsets share the error of HSE06's gap. In our tests on 150 semiconductors to which it gave 1 to 4 eV, HSE06 missed the measured gap by 0.3 eV on average, and was up to about 1 eV too narrow in ionic ones.", "The remaining notes are on the crystal's structure and ground state.", "Without spin–orbit coupling, a narrow gap in r²SCAN+rVV10 of a compound of Sb, Te, Hg or Tl can be too wide as well as too narrow."], "caution": "Some of these results are doubtful; see the notes after them.", "structure": {"cell": {"a": 5.351, "c": 29.532}, "sites": [["Rb", "6c", 0, 0, 0.2039], ["Na", "6c", 0, 0, 0.3892], ["Hg", "3a", 0, 0, 0], ["As", "6c", 0, 0, 0.0835]], "relaxed_in": "r²SCAN+rVV10", "starting_structure": "a calculated one from the Open Quantum Materials Database"}, "values": {"refractive_index_at_long_wavelengths": 2.39, "electronic_permittivity": 5.83, "refractive_index_at_589_nm": 2.9, "refractive_index_at_589_nm_by_polarisation": {"across c": 2.55, "along c": 3.61}, "birefringence_at_long_wavelengths": 0.663, "birefringence_at_589_nm": 1.054, "abbe_number": null, "onset_of_direct_absorption_at_1_per_μm_eV": 1.78, "onset_above_band_gap_eV": 0.55, "onset_of_direct_absorption_at_10_per_μm_eV": 2.53, "direct_absorption_at_589_nm_per_μm": 4.6, "efficiency_of_an_ideal_solar_cell_0.5_μm_thick_by_direct_absorption_percent": 20.0}, "ground_state": {"method": "r²SCAN+rVV10", "program": "dft", "energy_above_hull_meV_per_atom": 49, "magnetic_order": "none"}, "notes_on_the_results": {"notes": ["Every transition is moved up by 0.33 eV, which makes the least direct gap 1.23 eV, as in HSE06. That is also its band gap.", "The transition across r²SCAN+rVV10's least direct gap, at Γ, is forbidden or nearly so: its Kane energy 2|p|²/m is under 0.01 eV. The first transition at that point whose mean Kane energy is 1 eV or more lies 0.73 eV higher.", "Direct absorption that is under 1 per μm, but can still matter in a thick piece, begins at the least direct gap of 1.23 eV.", "Some polarisation reaches 1 per μm at 1.69 eV, and at 2.20 eV all of them do, a spread of 0.51 eV. By axis, it is first reached at 1.69 eV across c and 2.20 eV along c.", "Up to 8 eV, the mean ε₂, smoothed by 0.1 eV, has peaks of 7.6 at 2.7 eV, 9.5 at 4.1 eV, 11 at 4.6 eV and 3.9 at 5.9 eV.", "Light of 589 nm lies above the direct gap, so the index there is the real part of a complex one, which we haven't tested and which can change fast with the wavelength. The mean index rises by 0.7959 from 656 to 486 nm, for an Abbe number of 2.4, which doesn't count, since the crystal absorbs at or near those wavelengths.", "The mean indices, the absorption, its onsets and the efficiency are from n and k averaged over the three principal polarisations, whose permittivities are the eigenvalues of the complex tensor. The electronic permittivity is the mean of those eigenvalues in the static limit, and so needn't be the mean index squared. At 589 nm the three polarisations have indices of 2.55, 2.55 and 3.61, and coefficients 4πk/λ of 6.4, 6.4 and 0.81 per μm. Where the polarisations differ much, a real film or powder can be far from their mean, depending on its grains' size and orientation.", "Sunlight (AM1.5G) offers 38.5 mA/cm² above the band gap of 1.23 eV, of which a film 500 nm thick on a mirror, with no reflection at its front, absorbs 23.5. With only the radiative loss of a perfect absorber with that gap, a film's efficiency would be 20.0%.", "Spin–orbit coupling, which is left out, narrows the least direct gap by 0.09 eV, and may move the onsets by as much."]}, "run_times": {"this_property": ["HSE06 single point with band energies (7 atoms, 64 k-points, bands at 4 k-points): 31 s on 16 vCPUs (Intel Xeon).", "r²SCAN+rVV10 single point with independent-particle optics (7 atoms, 196 k-points, 86 bands, k·p interpolation between the k-points): 59 s on 4 vCPUs (Intel Xeon).", "r²SCAN+rVV10 single point with independent-particle optics (7 atoms, 196 k-points, 1 k-point for the optics, 13 empty bands): 32 s on 4 vCPUs (Intel Xeon).", "Together these used 14 vCPU-minutes."]}}